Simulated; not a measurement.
{"formula": "SrGa2SiO6", "space_group": "C2/c", "property": "relaxed structure and formation energy", "method": {"name": "r²SCAN", "program": "dft", "known_error": "On oxides and halides in our tests, it missed measured formation enthalpies by 0.07 eV per atom and volumes by 1% on average. Its competing phases and elements may have used any of our builds. Put on one zero, their energies agreed within 0.13 meV per atom in nine of ten, but about one magnetic run in fifty ended in another state."}, "notes": ["A learned potential took the relaxation's first steps, and DFT finished it. No distortion of lower symmetry was looked for, except any that an order of spins or orbitals brings, so the crystal may be unstable against one.", "The hull is built from a list of measured and predicted phases of these elements, in the same method. Most of those were relaxed by a learned potential and then loosely by DFT, which in a few left the potential's cell as it was.", "A label such as O1 counts that element's sites, in the structure's order.", "Our list of phases has no other structure of this formula, so none was compared.", "The gap in r²SCAN is typically 20 to 30% too narrow, by our tests."], "values": {"formation_energy_eV_per_atom": -2.624, "energy_above_hull_meV_per_atom": 60, "cohesive_energy_eV_per_atom": 5.54, "band_gap_eV": 3.64, "gap_is_direct": false, "least_direct_gap_eV": 3.83, "density_g_per_cm3": 4.29, "volume_Å3_per_atom": 13.58, "magnetic_order": "none", "dimensions_of_bonding": 3, "is_polar": false, "nearest_neighbours_Å": {"Si–O": 1.61, "Ga–O": 1.83, "Sr–O": 2.46}, "neighbours": {"Sr": "10 O (8 at 2.46 to 2.82 and 2 at 3.26 Å) and 2 Si at 3.15 Å", "Ga": "4 O at 1.83 to 1.87 Å [GaO₄, with angles of 95 to 138°]", "Si": "4 O (2 at 1.61 and 2 at 1.63 Å) [SiO₄ tetrahedron, angles 106 to 117°]", "O1": "1 Si at 1.61 Å, 1 Ga at 1.84 Å (Si–O–Ga 151°) and 1 Sr at 2.46 Å", "O2": "1 Si at 1.63 Å, 1 Ga at 1.87 Å (Si–O–Ga 133°) and 2 Sr at 2.59 and 2.82 Å", "O3": "2 Ga at 1.83 and 1.86 Å (129° apart) and 2 Sr at 2.73 and 3.26 Å"}, "shortest_distances_of_other_pairs_Å": {"Ga–Si": 3.21, "Ga–Ga": 3.33, "Sr–Ga": 3.45}, "lowest_mixture_of_other_formulas": [{"formula": "SrGa2Si2O8", "space_group": "P2_1/c", "share_of_atoms": 0.433, "formation_energy_eV_per_atom": -2.784, "structure_is_from": "the Materials Project"}, {"formula": "Sr2Ga2SiO7", "space_group": "P2_1", "share_of_atoms": 0.4, "formation_energy_eV_per_atom": -2.826, "structure_is_by_analogy": true}, {"formula": "Ga2O3", "space_group": "C2/m", "share_of_atoms": 0.167, "formation_energy_eV_per_atom": -2.087, "structure_is_from": "the Materials Project"}], "energy_above_that_mixture_meV_per_atom": 60}, "structure": {"cell": {"a": 10.844, "b": 9.171, "c": 6.293, "beta": 119.79}, "sites": [["Sr", "4e", 0, 0.1854, 0.25], ["Ga", "8f", 0.2015, 0.4411, 0.1553], ["Si", "4e", 0, 0.8126, 0.25], ["O", "8f", 0.0969, 0.2784, 0.9961], ["O", "8f", 0.1022, 0.0854, 0.691], ["O", "8f", 0.1717, 0.4245, 0.4202]], "relaxed_in": "r²SCAN", "before_relaxation": {"source": "a calculated one from the Alexandria database", "space_group": "C2/c", "cell": {"a": 11.046, "b": 9.336, "c": 6.357, "beta": 120}, "sites": [["Sr", "4e", 0, 0.1882, 0.25], ["Ga", "8f", 0.2032, 0.4401, 0.1527], ["Si", "4e", 0, 0.811, 0.25], ["O", "8f", 0.0958, 0.2791, 0.9975], ["O", "8f", 0.1013, 0.0885, 0.6901], ["O", "8f", 0.1738, 0.4259, 0.4184]]}}, "notes_on_the_results": {"notes": ["Through its 10 O, Sr shares edges with 4 Sr, 6 Ga and 3 Si, and corners with 2 Ga. Through its 4 O, Ga shares edges with 3 Sr, and corners with 1 Sr, 2 Ga (Ga–O–Ga 129°) and 2 Si. Through its 4 O, Si shares edges with 3 Sr, and corners with 4 Ga.", "The formation energy is relative to fcc Sr (ferromagnetic in r²SCAN, unlike the real metal; the moments lower that metal by about 8 meV per Sr atom), α-Ga, diamond Si and O₂ molecules.", "No moments survive from a start with parallel spins.", "The band gap is indirect, from the zone-boundary point k = (1, 0, 0) to Γ. The least direct gap lies at Γ. Here k is in the reciprocal axes of the conventional cell."]}, "run_times": {"relaxation_and_ground_state": ["The learned potential PET-MAD, first guess at the structure, which DFT may not use (20 atoms): 15 s on 4 vCPUs (AMD EPYC).", "r²SCAN single point (20 atoms, 36 k-points, spin-polarised): 21 s on 4 vCPUs (AMD EPYC).", "r²SCAN single point (20 atoms, 144 k-points): 12 s on 16 vCPUs (AMD EPYC).", "r²SCAN relaxation (20 atoms, 36 k-points, 5 steps): 10 s on 16 vCPUs (AMD EPYC).", "r²SCAN single point with band energies (20 atoms, 36 k-points, bands at 87 k-points): 11 s on 16 vCPUs (AMD EPYC).", "r²SCAN single point with band energies (20 atoms, 36 k-points, bands at 10 k-points): 13 s on 4 vCPUs (AMD EPYC).", "Together these used 12 vCPU-minutes."]}}